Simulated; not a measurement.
{"material": "amorphous Mg₀.₉Ba₀.₁O₁ on monolayer MoS₂", "family": "amorphous insulators on monolayer channels", "design": {"channel": "MoS2", "host": "Mg", "guest": "Ba", "share": 0.1, "nitrogen": 0}, "what": "one periodic stack of amorphous Mg₀.₉Ba₀.₁O₁ and monolayer MoS₂, with two interfaces", "formula": "Ba7Mg63Mo12H8O74S24", "method": "A stack is periodic, with one perfect trigonal prismatic sheet of 12 formula units between the two faces of a film of the insulator. The film was melted and quenched alone by the learned potential PET-MAD, with every mass set to 25 u, and four hydrogens on each face, which extra anions balance (two H₂O in an oxide). Restraints kept it within 21 Å, the anions apart, and each hydrogen on an anion near its face. That potential, with D3's dispersion, laid the sheet on the film and set the stack's height. Then r²SCAN+rVV10 relaxed its atoms for up to about eight steps at Γ, and r²SCAN at one other k-point lined up the sheet and the film's middle by the potentials at their atoms. The insulator's edges are medians over 6 cells of the glass alone, which PET-MAD quenched and r²SCAN relaxed. They are from PBE0 with 1/ε∞ of exact exchange, in one snapshot of PET-MAD's zero-point and 300 K vibrations. The sheet is cut from the 2H crystal, as r²SCAN+rVV10 relaxes that. Its edges are the free sheet's in HSE06, each moved as spin–orbit coupling moves r²SCAN's. The code is our DFT code, but for the crystal, the spin–orbit shifts and the glass's ε∞, which are VASP's.", "check_against_measurements": {"summary": "This method failed its check, against 20 barriers for holes by photoemission on MoS₂ and WS₂ of one or more layers. A change of insulator was 1.31 eV off (root mean square), where 0.5 was allowed and predicting no change gives 1.28. The values were 1.0 eV off, and the worst, one each of TiO₂ and ZnO, 2.5 eV. Three changes of channel on silica were 0.95 eV off, against 0.57. Six conduction edges by internal photoemission were from 0.4 eV too low to 1.4 eV too high. These figures are from before hydrogen was tethered to the anions in the melt. The channel's gap, which the barrier for electrons subtracts, is unchecked, as are the density, the permittivity and the bonds.", "properties": {}}, "caveats": ["The barriers rest on the dipoles of the film's faces, which the potential and the assumed amount of hydrogen set, and the standard errors leave that out. The potential feels no long-range field, and nothing keeps a film unpolarised. So a stack's barriers are for the film's middle, between faces whose own can differ by 2 eV. An insulator that is grown on a sheet may meet it quite differently, and its screening of the sheet's gap isn't included.", "A stack has a gap if r²SCAN gives it over 0.3 eV at its one k-point. The others are averaged in, and the mean is unsound if they are the majority.", "By our own rule, a cell is partly crystallised if its cations' strongest Bragg peak is over half a perfect crystal's. Glassy ones have 0.15 to 0.4 of it, and some lie between.", "The hybrid's gaps of these glasses can miss those of real films by about 2 eV either way. Silica's is 9.9 eV against a measured 8.9 (Afanas'ev and Stesmans, 2000).", "The quick quench leaves defects in some films, such as molecules of water, or silicon with under four anions."], "this_stack": {"electron_barrier_ev": 2.969, "hole_barrier_ev": 0.461, "r2scan_gap_at_one_k_point_ev": 0.899}, "mean_of_all_stacks": {"electron_barrier_ev": 3.234, "hole_barrier_ev": 0.196, "percent_with_a_gap": 68.75}, "partly_crystallised": false, "strongest_bragg_peak_of_the_cations": 0.225, "closest_pair_across_without_hydrogen": {"atoms": "S–Mg", "angstrom": 2.73}, "hydrogens_on_no_anion": 0, "oxygens_with_two_or_more_hydrogens": 0, "quench_ps": 15.0, "structure_from_learned_potential": {"lattice_angstrom": [[11.0, 0.0, 0.0], [-5.5, 9.526, 0.0], [0.0, 0.0, 26.032]], "sites_fractional": [["Mo", 0.1414, 0.6563, 0.0512], ["S", 0.8078, 0.3216, 0.9921], ["S", 0.8089, 0.3222, 0.1112], ["Mo", 0.3056, 0.9867, 0.0509], ["S", 0.9746, 0.6549, 0.9917], ["S", 0.975, 0.6556, 0.1111], ["Mo", 0.1403, 0.1546, 0.0519], ["S", 0.8073, 0.8219, 0.9917], ["S", 0.807, 0.8207, 0.111], ["Mo", 0.3084, 0.4883, 0.0507], ["S", 0.9739, 0.1533, 0.9923], ["S", 0.9744, 0.1552, 0.1117], ["Mo", 0.4741, 0.8219, 0.0513], ["S", 0.1424, 0.4902, 0.9921], ["S", 0.1419, 0.4898, 0.1101], ["Mo", 0.4744, 0.3232, 0.0507], ["S", 0.1383, 0.9878, 0.9927], ["S", 0.1404, 0.9877, 0.1113], ["Mo", 0.6412, 0.6537, 0.051], ["S", 0.3061, 0.3205, 0.9913], ["S", 0.3083, 0.3225, 0.1107], ["Mo", 0.807, 0.9883, 0.0518], ["S", 0.4752, 0.6555, 0.9916], ["S", 0.4757, 0.6554, 0.1103], ["Mo", 0.6408, 0.1548, 0.0516], ["S", 0.3078, 0.8213, 0.9912], ["S", 0.3075, 0.8219, 0.1109], ["Mo", 0.8078, 0.489, 0.0515], ["S", 0.4741, 0.1551, 0.9913], ["S", 0.4714, 0.155, 0.1095], ["Mo", 0.9738, 0.8207, 0.0515], ["S", 0.6416, 0.4883, 0.9912], ["S", 0.6408, 0.4881, 0.1109], ["Mo", 0.9749, 0.321, 0.0515], ["S", 0.6403, 0.989, 0.9922], ["S", 0.6395, 0.9882, 0.1115], ["Mg", 0.2363, 0.5282, 0.7417], ["O", 0.2353, 0.0179, 0.8774], ["Mg", 0.5267, 0.451, 0.4082], ["Ba", 0.2942, 0.5238, 0.2262], ["O", 0.0971, 0.4508, 0.348], ["Mg", 0.7544, 0.8296, 0.8879], ["Mg", 0.3201, 0.8417, 0.5636], ["O", 0.174, 0.4437, 0.4962], ["Mg", 0.1268, 0.6333, 0.3626], ["Mg", 0.6784, 0.8553, 0.4095], ["O", 0.9979, 0.9286, 0.5467], ["O", 0.1698, 0.2358, 0.5843], ["O", 0.2802, 0.8958, 0.4935], ["Mg", 0.13, 0.3457, 0.8374], ["O", 0.0737, 0.6198, 0.4352], ["O", 0.1827, 0.1277, 0.478], ["Mg", 0.4862, 0.0341, 0.4853], ["O", 0.3376, 0.3277, 0.3841], ["O", 0.738, 0.2203, 0.6181], ["Mg", 0.5354, 0.1471, 0.5883], ["O", 0.4354, 0.9606, 0.7814], ["O", 0.6986, 0.9655, 0.8846], ["O", 0.6225, 0.226, 0.2162], ["Ba", 0.4743, 0.4311, 0.7182], ["O", 0.2537, 0.32, 0.2799], ["O", 0.8132, 0.7263, 0.6419], ["O", 0.8214, 0.2572, 0.7242], ["O", 0.7457, 0.8461, 0.3374], ["Mg", 0.8249, 0.2923, 0.2285], ["Mg", 0.8054, 0.2722, 0.5472], ["O", 0.1191, 0.7206, 0.5863], ["O", 0.3063, 0.1762, 0.6808], ["O", 0.515, 0.0538, 0.68], ["Mg", 0.6713, 0.939, 0.5328], ["O", 0.1782, 0.336, 0.7134], ["Mg", 0.8673, 0.3883, 0.7869], ["Mg", 0.4027, 0.2976, 0.3133], ["Mg", 0.7099, 0.6513, 0.4783], ["O", 0.931, 0.1372, 0.3292], ["O", 0.4115, 0.6179, 0.323], ["Mg", 0.6489, 0.0117, 0.6339], ["Mg", 0.3869, 0.7786, 0.3166], ["O", 0.0659, 0.7458, 0.7092], ["Mg", 0.0102, 0.4336, 0.4633], ["O", 0.5625, 0.339, 0.609], ["O", 0.4271, 0.6062, 0.7676], ["Mg", 0.7889, 0.6827, 0.8151], ["Mg", 0.2062, 0.0123, 0.5275], ["O", 0.8672, 0.983, 0.4303], ["Mg", 0.1575, 0.15, 0.7277], ["Mg", 0.3541, 0.2496, 0.61], ["O", 0.3312, 0.0653, 0.583], ["Mg", 0.9959, 0.9504, 0.4666], ["O", 0.7632, 0.7353, 0.7458], ["O", 0.0005, 0.3085, 0.8935], ["Mg", 0.8017, 0.7903, 0.5726], ["O", 0.6926, 0.4698, 0.4438], ["O", 0.2097, 0.6961, 0.2784], ["O", 0.0377, 0.0253, 0.2432], ["O", 0.7953, 0.0915, 0.2327], ["O", 0.7937, 0.9624, 0.6044], ["Mg", 0.9834, 0.24, 0.7438], ["Ba", 0.3631, 0.6694, 0.4555], ["O", 0.5533, 0.9707, 0.3171], ["Ba", 0.153, 0.9015, 0.2902], ["Mg", 0.1038, 0.052, 0.8366], ["O", 0.3856, 0.7204, 0.8616], ["O", 0.6732, 0.9447, 0.7751], ["Mg", 0.8927, 0.3591, 0.6589], ["Mg", 0.5758, 0.1431, 0.2827], ["Mg", 0.1601, 0.8284, 0.4313], ["O", 0.6348, 0.6445, 0.8586], ["O", 0.9527, 0.0379, 0.7111], ["Mg", 0.8126, 0.1134, 0.4517], ["O", 0.5289, 0.969, 0.5671], ["Mg", 0.7925, 0.8807, 0.6723], ["Mg", 0.1198, 0.6492, 0.6581], ["O", 0.8523, 0.1335, 0.523], ["Mg", 0.5999, 0.758, 0.7474], ["Mg", 0.0306, 0.5215, 0.2771], ["Mg", 0.1958, 0.3711, 0.6391], ["Mg", 0.3836, 0.0919, 0.732], ["O", 0.0309, 0.3703, 0.237], ["O", 0.5894, 0.6531, 0.4171], ["O", 0.5938, 0.4702, 0.3287], ["Mg", 0.6435, 0.2693, 0.6811], ["O", 0.8433, 0.2887, 0.4238], ["O", 0.293, 0.691, 0.693], ["Mg", 0.7622, 0.4721, 0.304], ["O", 0.6217, 0.2286, 0.5151], ["Mg", 0.1324, 0.5325, 0.5605], ["Mg", 0.256, 0.4217, 0.343], ["O", 0.5841, 0.8261, 0.6771], ["O", 0.9415, 0.4635, 0.5295], ["O", 0.605, 0.9568, 0.4548], ["Mg", 0.4136, 0.6773, 0.6408], ["Mg", 0.8666, 0.6635, 0.7047], ["Mg", 0.4663, 0.5778, 0.5565], ["O", 0.0786, 0.4578, 0.6324], ["Mg", 0.9608, 0.6529, 0.5285], ["O", 0.9954, 0.1508, 0.8112], ["Mg", 0.8853, 0.5952, 0.4132], ["Mg", 0.9447, 0.9862, 0.363], ["Mg", 0.5988, 0.6508, 0.3372], ["Ba", 0.1683, 0.7984, 0.8042], ["Mg", 0.8328, 0.1524, 0.8629], ["O", 0.1108, 0.9624, 0.3889], ["Mg", 0.2376, 0.31, 0.5092], ["O", 0.9396, 0.6017, 0.3398], ["Mg", 0.7432, 0.9996, 0.3005], ["O", 0.4045, 0.4961, 0.6286], ["O", 0.8671, 0.5074, 0.2367], ["O", 0.5586, 0.2639, 0.7502], ["O", 0.7657, 0.293, 0.3057], ["Mg", 0.5444, 0.9056, 0.8351], ["Ba", 0.1086, 0.9321, 0.6424], ["O", 0.9161, 0.8749, 0.8397], ["O", 0.2954, 0.8196, 0.3776], ["O", 0.2171, 0.0571, 0.7764], ["O", 0.3161, 0.3674, 0.8409], ["O", 0.7301, 0.2287, 0.8287], ["Ba", 0.4702, 0.2482, 0.8484], ["O", 0.6389, 0.7466, 0.5271], ["Mg", 0.4497, 0.8745, 0.7157], ["Mg", 0.6653, 0.2824, 0.4403], ["Mg", 0.6451, 0.1235, 0.7652], ["Mg", 0.4392, 0.5711, 0.8413], ["Mg", 0.4447, 0.0169, 0.3683], ["O", 0.4016, 0.1186, 0.3133], ["Mg", 0.2812, 0.1448, 0.4139], ["O", 0.87, 0.5596, 0.8161], ["Mg", 0.9066, 0.2924, 0.352], ["O", 0.4672, 0.1398, 0.4245], ["Mg", 0.7325, 0.5269, 0.6177], ["O", 0.9285, 0.7461, 0.4636], ["Mg", 0.6005, 0.395, 0.5275], ["O", 0.3454, 0.6695, 0.5675], ["Mg", 0.0437, 0.2042, 0.2638], ["O", 0.4456, 0.4279, 0.5108], ["O", 0.8037, 0.4747, 0.6769], ["O", 0.7596, 0.5889, 0.5473], ["Mg", 0.863, 0.9602, 0.78], ["Mg", 0.9713, 0.0933, 0.5674], ["O", 0.0685, 0.4391, 0.785], ["H", 0.8674, 0.5545, 0.2058], ["H", 0.9786, 0.9835, 0.2138], ["H", 0.5668, 0.2029, 0.1858], ["H", 0.7577, 0.0394, 0.2016], ["H", 0.2189, 0.9938, 0.9132], ["H", 0.8583, 0.5296, 0.8515], ["H", 0.0048, 0.3689, 0.9205], ["H", 0.3763, 0.7262, 0.8982]]}, "structure_after_r2scan": {"lattice_angstrom": [[11.0, 0.0, 0.0], [-5.5, 9.526, 0.0], [0.0, 0.0, 26.032]], "sites_fractional": [["Mo", 0.1166, 0.6632, 0.0511], ["S", 0.7834, 0.3291, 0.9906], ["S", 0.7841, 0.3292, 0.1103], ["Mo", 0.2822, 0.9962, 0.0507], ["S", 0.9499, 0.663, 0.9909], ["S", 0.9494, 0.6623, 0.1112], ["Mo", 0.1149, 0.1623, 0.0516], ["S", 0.7835, 0.8304, 0.9912], ["S", 0.7817, 0.8286, 0.111], ["Mo", 0.2827, 0.4958, 0.0507], ["S", 0.9481, 0.1607, 0.9914], ["S", 0.9487, 0.1628, 0.1117], ["Mo", 0.4502, 0.831, 0.0509], ["S", 0.1171, 0.4973, 0.9912], ["S", 0.1162, 0.4962, 0.1109], ["Mo", 0.449, 0.3297, 0.0504], ["S", 0.1139, 0.996, 0.9918], ["S", 0.1162, 0.9957, 0.1114], ["Mo", 0.6164, 0.6618, 0.0503], ["S", 0.2807, 0.3283, 0.9906], ["S", 0.283, 0.3293, 0.1111], ["Mo", 0.7815, 0.9963, 0.0514], ["S", 0.4497, 0.6629, 0.9907], ["S", 0.4512, 0.6639, 0.1101], ["Mo", 0.6161, 0.1622, 0.051], ["S", 0.2827, 0.8295, 0.9907], ["S", 0.2832, 0.8304, 0.1111], ["Mo", 0.7831, 0.496, 0.0508], ["S", 0.4495, 0.1628, 0.9905], ["S", 0.4487, 0.1629, 0.1101], ["Mo", 0.9494, 0.8291, 0.0514], ["S", 0.6164, 0.4953, 0.9903], ["S", 0.6159, 0.4953, 0.1107], ["Mo", 0.9504, 0.3289, 0.0507], ["S", 0.6164, 0.9967, 0.9907], ["S", 0.6151, 0.9966, 0.1113], ["Mg", 0.2439, 0.5296, 0.7438], ["O", 0.2428, 0.0163, 0.8794], ["Mg", 0.5411, 0.4474, 0.4019], ["Ba", 0.2988, 0.519, 0.225], ["O", 0.102, 0.4428, 0.3408], ["Mg", 0.7612, 0.8414, 0.8872], ["Mg", 0.3257, 0.84, 0.5644], ["O", 0.1865, 0.4429, 0.4968], ["Mg", 0.1312, 0.6231, 0.3604], ["Mg", 0.682, 0.8485, 0.4078], ["O", 0.9999, 0.9222, 0.5451], ["O", 0.1643, 0.2273, 0.5864], ["O", 0.2849, 0.8887, 0.4923], ["Mg", 0.1347, 0.3508, 0.8414], ["O", 0.0822, 0.6103, 0.433], ["O", 0.1858, 0.1234, 0.477], ["Mg", 0.4922, 0.0326, 0.4868], ["O", 0.3478, 0.3244, 0.3817], ["O", 0.7506, 0.2178, 0.619], ["Mg", 0.5397, 0.142, 0.5919], ["O", 0.448, 0.9666, 0.7808], ["O", 0.7016, 0.9756, 0.8915], ["O", 0.6201, 0.1933, 0.2085], ["Ba", 0.4899, 0.4399, 0.7151], ["O", 0.2617, 0.3144, 0.2775], ["O", 0.8197, 0.7229, 0.6432], ["O", 0.8304, 0.2538, 0.7253], ["O", 0.7506, 0.8399, 0.3354], ["Mg", 0.8269, 0.2776, 0.227], ["Mg", 0.8126, 0.2682, 0.5477], ["O", 0.1249, 0.7213, 0.5875], ["O", 0.3164, 0.1843, 0.6782], ["O", 0.5181, 0.0555, 0.6766], ["Mg", 0.6727, 0.93, 0.5325], ["O", 0.1864, 0.3379, 0.7166], ["Mg", 0.8723, 0.3932, 0.7841], ["Mg", 0.4088, 0.2905, 0.3114], ["Mg", 0.722, 0.6492, 0.4765], ["O", 0.9332, 0.1322, 0.327], ["O", 0.4174, 0.6124, 0.3176], ["Mg", 0.6573, 0.0091, 0.6335], ["Mg", 0.3907, 0.7727, 0.3136], ["O", 0.0788, 0.7607, 0.7109], ["Mg", 0.0189, 0.4278, 0.4649], ["O", 0.5818, 0.3408, 0.6148], ["O", 0.4346, 0.6047, 0.7706], ["Mg", 0.7952, 0.6874, 0.8174], ["Mg", 0.212, 0.0077, 0.5257], ["O", 0.8711, 0.9774, 0.428], ["Mg", 0.1706, 0.1537, 0.727], ["Mg", 0.3704, 0.2638, 0.6044], ["O", 0.3402, 0.0693, 0.5803], ["Mg", 0.0001, 0.9462, 0.4651], ["O", 0.7708, 0.7407, 0.7477], ["O", 0.0008, 0.3157, 0.8976], ["Mg", 0.8044, 0.7831, 0.5729], ["O", 0.6989, 0.4666, 0.4426], ["O", 0.215, 0.6871, 0.2726], ["O", 0.0288, 0.0108, 0.2471], ["O", 0.7771, 0.0707, 0.2299], ["O", 0.7945, 0.9523, 0.6045], ["Mg", 0.9938, 0.2412, 0.7469], ["Ba", 0.3686, 0.6756, 0.4572], ["O", 0.5573, 0.9635, 0.3166], ["Ba", 0.1614, 0.8958, 0.2895], ["Mg", 0.1161, 0.0593, 0.8387], ["O", 0.3927, 0.7272, 0.863], ["O", 0.6887, 0.9491, 0.7829], ["Mg", 0.9064, 0.3537, 0.6598], ["Mg", 0.5812, 0.1328, 0.2803], ["Mg", 0.1621, 0.8212, 0.4297], ["O", 0.6425, 0.6532, 0.862], ["O", 0.9635, 0.0385, 0.7128], ["Mg", 0.8154, 0.1065, 0.4512], ["O", 0.5346, 0.9668, 0.5668], ["Mg", 0.7983, 0.8769, 0.6737], ["Mg", 0.1193, 0.6486, 0.6604], ["O", 0.8552, 0.1272, 0.5223], ["Mg", 0.6054, 0.7641, 0.7513], ["Mg", 0.0351, 0.51, 0.2739], ["Mg", 0.1996, 0.3638, 0.6416], ["Mg", 0.3962, 0.1016, 0.7285], ["O", 0.0326, 0.3562, 0.2317], ["O", 0.5928, 0.6452, 0.4152], ["O", 0.6008, 0.4658, 0.3247], ["Mg", 0.6571, 0.2746, 0.6797], ["O", 0.8509, 0.2858, 0.4236], ["O", 0.2957, 0.6921, 0.6953], ["Mg", 0.7699, 0.4658, 0.3029], ["O", 0.6304, 0.2272, 0.516], ["Mg", 0.1414, 0.5303, 0.5624], ["Mg", 0.2653, 0.4189, 0.3411], ["O", 0.589, 0.8292, 0.6805], ["O", 0.9513, 0.4612, 0.5303], ["O", 0.6083, 0.9507, 0.4544], ["Mg", 0.4146, 0.6763, 0.6423], ["Mg", 0.8784, 0.6694, 0.707], ["Mg", 0.4679, 0.5708, 0.5587], ["O", 0.0919, 0.4603, 0.6343], ["Mg", 0.9716, 0.6526, 0.5288], ["O", 0.0022, 0.1539, 0.8154], ["Mg", 0.8938, 0.5866, 0.4123], ["Mg", 0.9504, 0.981, 0.3604], ["Mg", 0.6036, 0.6467, 0.3338], ["Ba", 0.1781, 0.8021, 0.8026], ["Mg", 0.8395, 0.1556, 0.8619], ["O", 0.1187, 0.9603, 0.3862], ["Mg", 0.2354, 0.2995, 0.5126], ["O", 0.9457, 0.5944, 0.3379], ["Mg", 0.7458, 0.9926, 0.2998], ["O", 0.4068, 0.496, 0.6312], ["O", 0.865, 0.4905, 0.2332], ["O", 0.5726, 0.269, 0.7486], ["O", 0.7711, 0.2857, 0.3027], ["Mg", 0.55, 0.9123, 0.8381], ["Ba", 0.1178, 0.9404, 0.6395], ["O", 0.9255, 0.8805, 0.8421], ["O", 0.297, 0.8133, 0.3737], ["O", 0.2393, 0.0764, 0.7792], ["O", 0.3189, 0.371, 0.8508], ["O", 0.738, 0.2357, 0.8294], ["Ba", 0.4747, 0.2441, 0.8439], ["O", 0.6402, 0.7356, 0.5257], ["Mg", 0.4502, 0.878, 0.7139], ["Mg", 0.6712, 0.2788, 0.4416], ["Mg", 0.6557, 0.1254, 0.7662], ["Mg", 0.4449, 0.5733, 0.8445], ["Mg", 0.449, 0.0121, 0.3676], ["O", 0.4099, 0.1139, 0.3101], ["Mg", 0.2863, 0.1421, 0.4136], ["O", 0.8759, 0.5644, 0.8145], ["Mg", 0.9109, 0.2869, 0.3513], ["O", 0.4737, 0.1367, 0.4238], ["Mg", 0.7551, 0.5284, 0.6186], ["O", 0.9405, 0.7422, 0.4612], ["Mg", 0.6107, 0.3916, 0.5318], ["O", 0.3528, 0.6698, 0.5683], ["Mg", 0.0552, 0.2005, 0.2646], ["O", 0.4366, 0.3944, 0.5295], ["O", 0.8333, 0.4829, 0.6784], ["O", 0.7702, 0.5867, 0.5472], ["Mg", 0.8758, 0.9616, 0.7805], ["Mg", 0.9706, 0.0853, 0.5672], ["O", 0.0748, 0.4434, 0.7879], ["H", 0.8824, 0.5542, 0.2053], ["H", 0.9412, 0.9592, 0.2289], ["H", 0.5834, 0.2513, 0.1968], ["H", 0.7123, 0.0218, 0.2025], ["H", 0.2237, 0.9869, 0.9146], ["H", 0.8664, 0.53, 0.8494], ["H", 0.9831, 0.3896, 0.9072], ["H", 0.3808, 0.7315, 0.8995]]}, "definitions": "The barrier for holes is the channel's valence edge less the insulator's, and that for electrons is the insulator's conduction edge less the channel's. By our own rule, the glass's valence edge passes over one filled level for every 20 anions, which in oxides usually puts it 0.2 to 0.7 eV under the highest, and with nitrogen can put it further. Its conduction edge passes over up to as many empty levels that are spread over fewer than ten atoms.", "run_times": ["r²SCAN and HSE06 on the channel in our DFT code, 2 runs (3 to 12 atoms): 8 to 30 s each on 16 vCPUs (AMD EPYC, Intel Xeon).", "melt, quench and vibrations of the glass with PET-MAD, 6 runs (126 atoms): 1,960 to 3,613 s each on 4 vCPUs (AMD EPYC).", "r²SCAN relaxation of the glass in our DFT code, 6 runs (126 atoms): 153 to 312 s each on 16 vCPUs (AMD EPYC, Intel Xeon).", "levels of the glass in our DFT code, once with HSE06 and twice with dielectric-dependent PBE0, 6 runs (126 atoms): 444 to 692 s each on 16 vCPUs (AMD EPYC).", "melt and quench of the film with PET-MAD, 16 runs (152 atoms): 1,281 to 3,345 s each on 4 vCPUs (AMD EPYC, Intel Xeon).", "relaxation of the sheet on the film with PET-MAD and D3, 16 runs (188 atoms): 494 to 800 s each on 4 vCPUs (AMD EPYC).", "r²SCAN+rVV10 relaxation of the stack in our DFT code, 16 runs (188 atoms): 93 to 398 s each on 16 vCPUs (AMD EPYC, Intel Xeon)."]}